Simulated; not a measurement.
{"formula": "Sc2GaSn", "space_group": "P2_1/m", "property": "relaxed structure and formation energy", "method": {"name": "r²SCAN", "program": "dft", "known_error": "On alloys and other crystals with few anions or none in our tests, it missed measured formation enthalpies by 0.05 eV per atom and volumes by 1.5% on average. Its competing phases and elements may have used any of our builds. Put on one zero, their energies agreed within 0.13 meV per atom in nine of ten, but about one magnetic run in fifty ended in another state."}, "notes": ["A learned potential took the relaxation's first steps, and DFT finished it. No distortion of lower symmetry was looked for, except any that an order of spins or orbitals brings, so the crystal may be unstable against one.", "The values with spin–orbit coupling rest on a further run, with no atom moved. All the others leave it out.", "The hull is built from a list of measured and predicted phases of these elements, in the same method. Most of those were relaxed by a learned potential and then loosely by DFT, which in a few left the potential's cell as it was.", "In our tests the cohesive energies of 22 transition metals missed by 0.4 eV per atom on average, and a compound carries its elements' errors in proportion.", "The states at the Fermi level are averaged over about 0.1 eV.", "A label such as Sc1 counts that element's sites, in the structure's order.", "The formation energy is relative to hcp Sc (ferromagnetic in r²SCAN, unlike the real metal; the moments lower that metal by about 40 meV per Sc atom), α-Ga and grey Sn.", "Our list of phases has no other structure of this formula, so none was compared.", "r²SCAN puts grey tin, the reference for Sn, about 0.1 eV per atom too far below white tin, the metal (against the real difference in Mehl et al., arXiv:2010.07168). So a metal's formation energy can be about 0.1 eV too high for each Sn atom, as our fit to measured intermetallics also finds, with a wide scatter. That changes its energy above the hull only where elemental Sn is a competing phase."], "values": {"formation_energy_eV_per_atom": -0.682, "energy_above_hull_meV_per_atom": 26, "cohesive_energy_eV_per_atom": 4.22, "band_gap_eV": 0.0, "states_at_fermi_level_per_eV_per_atom": 0.67, "unenhanced_sommerfeld_coefficient_mJ_per_K2_per_mol_of_atoms": 1.59, "density_g_per_cm3": 5.3, "volume_Å3_per_atom": 21.82, "magnetic_order": "none", "formation_energy_with_spin_orbit_eV_per_atom": -0.683, "band_gap_with_spin_orbit_eV": 0.0, "states_at_fermi_level_with_spin_orbit_per_eV_per_atom": 0.67, "dimensions_of_bonding": 3, "is_polar": false, "nearest_neighbours_Å": {"Ga–Sn": 2.73, "Sc–Ga": 2.83}, "neighbours": {"Sc1": "3 Ga (2 at 2.86 and 1 at 3.15 Å), 4 Sn (1 at 2.94, 2 at 2.99 and 1 at 3.10 Å) and 2 Sc at 3.38 Å", "Sc2": "4 Ga (1 at 2.83, 2 at 2.88 and 1 at 3.27 Å), 3 Sn (2 at 2.98 and 1 at 3.11 Å) and 4 Sc (2 at 3.56 and 2 at 3.60 Å)", "Ga": "2 Sn at 2.73 Å and 7 Sc at 2.83 to 3.27 Å", "Sn": "2 Ga at 2.73 Å and 7 Sc at 2.94 to 3.11 Å"}, "shortest_distances_of_other_pairs_Å": {"Ga–Ga": 3.97, "Sn–Sn": 3.97}, "lowest_mixture_of_other_formulas": [{"formula": "Sc5GaSn3", "space_group": "P6_3/mcm", "share_of_atoms": 0.562, "formation_energy_eV_per_atom": -0.732, "structure_is_from": "OQMD"}, {"formula": "Sc3Ga5", "space_group": "Pnma", "share_of_atoms": 0.3, "formation_energy_eV_per_atom": -0.655, "structure_is_from": "the Materials Project"}, {"formula": "Sc6Sn5", "space_group": "Ibam", "share_of_atoms": 0.138, "formation_energy_eV_per_atom": -0.729, "structure_is_from": "the Materials Project"}], "energy_above_that_mixture_meV_per_atom": 26}, "structure": {"cell": {"a": 5.655, "b": 3.965, "c": 8.173, "beta": 107.72}, "sites": [["Sc", "2e", 0.1874, 0.25, 0.4268], ["Sc", "2e", 0.7212, 0.25, 0.94], ["Ga", "2e", 0.114, 0.25, 0.7935], ["Sn", "2e", 0.6127, 0.25, 0.2909]], "relaxed_in": "r²SCAN", "before_relaxation": {"source": "a calculated one from the Alexandria database", "space_group": "P2_1/m", "cell": {"a": 5.672, "b": 3.988, "c": 8.2, "beta": 108}, "sites": [["Sc", "2e", 0.1882, 0.25, 0.4276], ["Sc", "2e", 0.7215, 0.25, 0.9404], ["Ga", "2e", 0.1128, 0.25, 0.7938], ["Sn", "2e", 0.6111, 0.25, 0.291]]}}, "notes_on_the_results": {"notes": ["No lower state came from starting with parallel or opposed spins."]}, "run_times": {"relaxation_and_ground_state": ["The learned potential PET-MAD, first guess at the structure, which DFT may not use (8 atoms): 15 s on 4 vCPUs (AMD EPYC).", "r²SCAN single point, 9 runs (8 atoms): from 9 s (200 k-points, light settings) to 31 s (200 k-points, spin-polarised, light settings) on 4 vCPUs (AMD EPYC), summing to 3.1 min.", "r²SCAN single point, 3 runs: from 13 s (8 atoms, 540 k-points) to 14 s (16 atoms, 120 k-points, spin-polarised, light settings) on 16 vCPUs (AMD EPYC), summing to 40 s.", "r²SCAN relaxation (8 atoms, 240 k-points, 5 steps): 14 s on 16 vCPUs (AMD EPYC).", "r²SCAN single point with band energies (8 atoms, 240 k-points, bands at 366 k-points): 13 s on 16 vCPUs (AMD EPYC).", "r²SCAN single point with density of states (8 atoms, 120 k-points, 960-point k-mesh for the density of states): 11 s on 16 vCPUs (AMD EPYC).", "r²SCAN+SOC single point with density of states (8 atoms, 120 k-points, 960-point k-mesh for the density of states): 35 s on 16 vCPUs (AMD EPYC).", "Together these used 43 vCPU-minutes."]}}